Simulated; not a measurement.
{"formula": "BiScS2", "space_group": "P1", "property": "refractive index and optical absorption", "method": {"name": "r²SCAN+rVV10 by independent particles, moved to HSE06's gap, without excitons, local fields, phonons or spin–orbit coupling", "program": "dft", "known_error": "In our test on PbTe, whose gap spin–orbit coupling nearly closes, this method falsely made it a solar cell of 28% efficiency."}, "notes": ["If p, d or f levels of Bi form a band edge, spin–orbit coupling mixes them, which can brighten a weak or forbidden transition, though not one that parity forbids, and can shrink the spread between polarisations.", "The onsets share the error of HSE06's gap. In our tests on 56 compounds of Tl, Pb or Bi, HSE06 without spin–orbit coupling missed the measured gap by 0.5 eV on average, and was usually too wide.", "Coordinates of k are in the reciprocal axes of the conventional cell.", "The remaining notes are on the crystal's structure and ground state.", "Without spin–orbit coupling, the gap in r²SCAN+rVV10 of a compound of Pb, Bi or Po can be far wider than the real one, as it is in PbTe and Bi₂Te₃.", "With spin–orbit coupling a gap in r²SCAN+rVV10 is usually too narrow, so it needn't be nearer the real one than the gap without."], "caution": "Some of these results are doubtful; see the notes after them.", "structure": {"cell": {"a": 3.888, "b": 6.368, "c": 8.165, "alpha": 93.1, "beta": 96.23, "gamma": 90.58}, "sites": [["Bi", "1a", 0, 0, 0], ["Bi", "1a", 0.4846, 0.6393, 0.0018], ["Sc", "1a", 0.1082, 0.4348, 0.4988], ["Sc", "1a", 0.6086, 0.9429, 0.505], ["S", "1a", 0.0673, 0.082, 0.3263], ["S", "1a", 0.1505, 0.7876, 0.6719], ["S", "1a", 0.5751, 0.594, 0.3259], ["S", "1a", 0.6464, 0.2917, 0.6642]], "relaxed_in": "r²SCAN+rVV10", "starting_structure": "a calculated one from the Alexandria database"}, "values": {"refractive_index_at_long_wavelengths": 3.2, "electronic_permittivity": 10.2, "refractive_index_at_589_nm": 3.7, "refractive_index_at_589_nm_by_polarisation": {"nearly perpendicular to the bc plane": 3.57, "at 3° from b": 3.68, "at 4° from c": 3.89}, "birefringence_at_long_wavelengths": 0.271, "birefringence_at_589_nm": 0.322, "abbe_number": null, "onset_of_direct_absorption_at_1_per_μm_eV": 1.21, "onset_above_band_gap_eV": 0.6, "onset_of_direct_absorption_at_10_per_μm_eV": 2.22, "direct_absorption_at_589_nm_per_μm": 8.7, "efficiency_of_an_ideal_solar_cell_0.5_μm_thick_by_direct_absorption_percent": 11.8}, "ground_state": {"method": "r²SCAN+rVV10", "program": "dft", "energy_above_hull_meV_per_atom": 54, "magnetic_order": "none"}, "notes_on_the_results": {"notes": ["Spin–orbit coupling takes much of HSE06's gap, so this spectrum, which lacks it, may be far from the real one.", "Every transition is moved up by 0.38 eV, which makes the least direct gap 1.18 eV, as in HSE06. The band gap in HSE06 is 0.61 eV, and without phonons nothing is absorbed between the two.", "The transition across r²SCAN+rVV10's least direct gap, at the zone-boundary point k = (0, 0, 0.5), is weak: its Kane energy 2|p|²/m is 0.14 eV, as a mean over polarisations. The first transition at that point whose mean Kane energy is 1 eV or more lies 1.12 eV higher.", "Some polarisation reaches 1 per μm at 1.18 eV, and at 1.75 eV all of them do, a spread of 0.57 eV. The first polarisation lies at 23° from c and the last at 23° from b, 79° apart.", "Up to 8 eV, the mean ε₂, smoothed, has a peak of 13 at 3.8 eV.", "Light of 589 nm lies above the direct gap, so the index there is the real part of a complex one, which we haven't tested and which can change fast with the wavelength. The mean index rises by 0.2080 from 656 to 486 nm, for an Abbe number of 13.0, which doesn't count, since the crystal absorbs at or near those wavelengths.", "Sunlight (AM1.5G) offers 62.0 mA/cm² above the band gap of 0.61 eV, of which a film 500 nm thick on a mirror, with no reflection at its front, absorbs 39.3 by direct transitions. With only the radiative loss of a perfect absorber with that gap, a film's efficiency would be 11.8%. With so indirect a gap a real film also absorbs with a phonon's help, as silicon does, and could be far more efficient.", "Spin–orbit coupling, which is left out, narrows the least direct gap by 1.07 eV, and may move the onsets by as much. The absorption at 589 nm could then be much stronger. A solar cell's efficiency could be far from this one.", "Spin–orbit coupling may invert these bands, which would make this spectrum's edge false."]}, "run_times": {"this_property": ["HSE06 single point with band energies (8 atoms, 84 k-points, bands at 8 k-points): 50 s on 16 vCPUs (AMD EPYC).", "r²SCAN+rVV10 single point with independent-particle optics, 2 runs (8 atoms, 168 k-points): 19 s (1 k-point for the optics, 23 empty bands) and 2.8 min (48 empty bands) on 16 vCPUs (AMD EPYC).", "Together these used 63 vCPU-minutes."]}}